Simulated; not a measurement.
{"formula": "SrPt4Ge12", "space_group": "Im-3", "property": "phonon-limited electrical resistivity", "method": {"name": "Harmonic phonons and their coupling to the electrons by linear response in r²SCAN, without spin–orbit coupling, and then the Boltzmann equation, whose result our own script scales to the converged plasma energy", "program": "dft", "known_error": "In our tests it gave 0.35 to 1.6 times the measured resistivities of 37 compounds, and typically 0.85 times."}, "notes": ["The mesh of phonons stands for a supercell 15 Å wide. The electrons' smearing of 0.4 eV, with which the phonons were calculated, can hide a weak charge-density wave. For the sums over the Fermi surface, the phonons and their coupling were interpolated onto a much denser mesh.", "Spin–orbit coupling is left out, which may matter with Pt.", "In our tests on 20 superconductors, λ in r²SCAN was typically 1.5 times the value inferred from experiment."], "caution": "Some of these results are doubtful; see the notes after them.", "structure": {"cell": {"a": 8.682}, "sites": [["Sr", "2a", 0, 0, 0], ["Pt", "8c", 0.25, 0.25, 0.25], ["Ge", "24g", 0, 0.1504, 0.3551]], "relaxed_in": "r²SCAN", "starting_structure": "a calculated one from the Materials Cloud three-dimensional crystals database, as copied in the data set Massive Atomic Diversity"}, "values": {"resistivity_300K_microohm_cm": 91, "resistivity_rise_300K_percent_per_K": 0.35, "resistivity_77K_microohm_cm": 17, "resistivity_of_8nm_wire_along_best_of_three_axes_300K_microohm_cm": 110, "current_weighted_mean_free_path_300K_nm": 2.4, "drude_lifetime_300K_fs": 4.4, "electronic_thermal_conductivity_by_wiedemann_franz_300K_W_per_m_K": 8.0, "plasma_energy_eV": 3.5, "root_mean_square_fermi_speed_1e6_m_per_s": 0.42, "states_of_both_spins_at_fermi_level_per_eV_per_atom": 0.51, "electron_phonon_coupling_lambda": 1.04, "transport_electron_phonon_coupling": 1.02, "phonon_energy_below_which_half_of_the_transport_coupling_lies_meV": 13, "phonon_energy_below_which_half_of_the_resistivity_at_77K_lies_meV": 9.3}, "measured": ["Measured: electron–phonon coupling constant 0.71 (polycrystal, by McMillan's formula, McMillan formula from Tc and calorimetric Debye temperature)."], "ground_state": {"method": "r²SCAN", "program": "dft", "energy_above_hull_meV_per_atom": 21, "magnetic_order": "none"}, "notes_on_the_results": {"notes": ["In μΩ cm, the resistivity is 1207 times the transport coupling, λ_tr, over the square of the plasma energy in eV, times 0.97 for how fully 300 K excites the phonons, and times 0.94 for the rest: the current favours the states that scatter least, and the bands change within kT of the Fermi level. The rise with temperature and the value at 77 K are by Ziman's formula, which at 77 K lay 10 to 80% above the full Boltzmann equation in our tests.", "The mean free path is so short that a real crystal's resistivity would begin to saturate, below the value given. The wire is a square one along an edge of the cubic cell, whose walls scatter every electron diffusely. Wires in other directions may differ: in our two tests on cubic metals, they gave up to 7% more in NiAl, and about twice as much in ReO₃.", "The mean free path isn't scaled to the converged plasma energy, and its convergence with the mesh for the Fermi surface wasn't checked. With an eighth of the points on the mesh for the Fermi surface, the resistivity comes out within 1%, and the wire's differs by 1%. The density of states on the mesh for the Fermi surface is 3% above the converged one, so λ is probably about as much too high. The figure that is given for the states at the Fermi level is the converged one, and not the mesh's. The phonons' own mesh wasn't refined."]}, "run_times": {"this_property": ["r²SCAN single point, 2 runs (17 atoms): 8 s (3×3×3 k-mesh) and 20 s (256 k-points) on 4 vCPUs (AMD EPYC).", "r²SCAN relaxation (17 atoms, 5×5×5 k-mesh, 2 steps): 7 s on 16 vCPUs (AMD EPYC).", "r²SCAN DFPT electron–phonon coupling with its ground state, Boltzmann resistivity and Eliashberg equations (17 atoms, 4×4×4 k-mesh, 2×2×2 q-mesh, 12×12×12 fine k- and q-mesh): 15 min on 60 vCPUs (Intel Xeon).", "Together these used 15 vCPU-hours."]}}